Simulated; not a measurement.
{"material": "amorphous SiO₂/largely crystalline HfO₂ with an oxide layer of 75% Ta and 25% Pm", "family": "dipole layers between amorphous silica and largely crystalline hafnia", "design": {"dopant": "Pm", "codopant": "Ta", "share": 75}, "added_cations_1e14_per_cm2": {"Pm": 1.81, "Ta": 5.44}, "method": "Learned potentials made this structure. NEP89 quenched the two films, and PET-MAD relaxed them, and then, with every mass set to 25 u, melted the middle of the stack at 5000 K, held it at 3200 K for 4.5 ps, cooled it to 1400 K in 9 ps and then to 100 K, and relaxed it. r²SCAN in our DFT code at 500 eV (PAW, Γ point, dipole correction) then relaxed it for up to 12 steps, towards 0.12 eV/Å. Atoms tagged 0 stayed where the potentials put them, and those tagged 2 moved as one body. The undoped stacks' and crystalline oxides' values were calculated beforehand in our DFT code, with the same PAW files. A threshold shift is the vacuum step of a blank, which is the same stack with a layer of HfO₂, less this stack's. The learned potential is poor for open 4f shells, so it melted La in place of Pm, and only the DFT relaxation tells the two apart. There Pm is trivalent, with its 4f electrons held in the core, so their levels are left out of the gap.", "check_against_measurements": "This method missed its check: for six elements, differences between mean shifts were 0.32 V off, where 0.25 was allowed and predicting no change gives 0.44. That supports a large change's direction, and not its size. The other quantities are unchecked. No measured shift was compared for Pm.", "limits": "There is no silicon channel, gate metal or fixed charge, and the layer was put at the interface by hand. The potentials have no explicit long-range electrostatics. PET-MAD's energies favour large dipoles more than r²SCAN's do, so it probably exaggerates differences between layers. The slab's free faces can set its gap. The melt's height is fixed by an assumed volume for each oxide, which the added thickness mostly repeats.", "note": "This is one small glass. Its step scatters from glass to glass by 0.6 to 1.2 V, depending on the layer, so only the mean of many is a prediction. A state's shares are as our DFT code divides it among the atoms, and another division would give other shares.", "caution": "Some of these results are doubtful; see the notes after them.", "zero_of_the_shifts": "The blank only adds HfO₂ to HfO₂, which should shift nothing, yet its vacuum step lies 0.26 ± 0.05 V from that of the stack with no layer, for an unknown cause. So the zero of these shifts is unsure by about that much, and those from the blank were mostly more negative than the measured ones. This layer's mean shift is negative from the blank and positive from the stack with no layer, so the calculation doesn't show which way it moves a threshold.", "threshold_shift_of_all_cells_V": {"mean": -0.23, "standard_error": 0.068, "cells": 128, "mean_from_the_stack_with_no_layer": 0.035}, "r2SCAN": {"vacuum_step_hafnia_less_silica_eV": -0.084, "slab_gap_eV": 3.591, "highest_filled_state_shares": {"Si": 0.0, "O": 0.95, "Hf": 0.04, "Ta": 0.0, "Pm": 0.0}, "lowest_empty_state_shares": {"Si": 0.01, "O": 0.34, "Hf": 0.03, "Ta": 0.6, "Pm": 0.02}, "threshold_shift_V": -0.312, "largest_force_left_eV_per_angstrom": 0.097, "dopants": {"Pm": {"effective_coordination_number": 6.0, "oxygen_bond_angstrom": 2.454, "share_of_its_oxygens_on_Si": 0.0, "share_of_its_oxygens_on_Hf": 0.75}, "Ta": {"effective_coordination_number": 5.51, "oxygen_bond_angstrom": 1.983, "share_of_its_oxygens_on_Si": 0.32, "share_of_its_oxygens_on_Hf": 0.61}}, "Si_O_Si_bridges": 43, "oxygens_on_one_Si": 10, "O_O_bonds": 0}, "structure_from_the_learned_potentials": {"cell_angstrom": [10.5, 10.5, 31.0], "elements": "Si O O Si Si Si Si O O Si Si O Si O O O O O O Si O O Si O O O O Si O Si O Si O O O O O O Si O O O Si O Si O Si Si O Si O Si Si O O Si O O O O O O O Si O Si O O O O O O O O O O Hf O O O O O O Hf Hf O Hf Hf Hf Hf O Hf O O Hf Hf Hf O O O O O O Hf Hf O O O O O O O Hf O O Hf O O O O O Hf O Hf O O O O O O O Hf O Hf O Hf Hf O O O Hf O Hf Hf O Ta O O O Ta O O Pm O O Ta O O O O O Ta O Ta O Ta O O O Pm", "tags": "11100111110010101000110110011010100010101011100001110010100110110111010111121121121111111211121121112122112111212211122121112212122112112111221111111111111111111111111111", "positions_angstrom": [[1.227, 0.442, 12.486], [3.29, 3.425, 13.389], [4.183, 4.353, 11.035], [3.596, 3.694, 6.774], [5.059, 10.08, 8.594], [7.391, 4.6, 12.273], [1.806, 2.925, 13.913], [2.17, 0.01, 11.255], [8.598, 5.969, 15.733], [1.163, 7.04, 11.901], [6.963, 6.134, 8.362], [6.933, 4.547, 8.652], [9.932, 9.301, 11.048], [4.485, 0.013, 5.384], [5.994, 4.013, 12.877], [4.47, 0.942, 7.898], [2.313, 7.577, 12.869], [0.477, 1.61, 8.041], [4.698, 9.013, 7.446], [1.615, 8.083, 7.233], [6.02, 0.306, 15.307], [10.195, 5.798, 9.496], [4.222, 6.594, 6.727], [10.466, 4.122, 11.495], [7.823, 3.761, 10.952], [10.227, 4.294, 7.383], [6.672, 10.283, 8.761], [4.403, 4.393, 12.666], [6.745, 8.136, 14.269], [5.058, 1.201, 6.381], [10.477, 6.385, 12.848], [3.952, 9.093, 5.983], [9.922, 10.356, 9.83], [4.401, 7.62, 5.446], [2.312, 8.982, 6.024], [0.42, 6.954, 7.161], [4.317, 5.846, 13.449], [8.428, 6.353, 7.659], [4.299, 3.216, 9.841], [5.656, 6.439, 7.47], [0.607, 8.19, 10.934], [4.059, 3.789, 8.322], [3.694, 0.477, 10.994], [3.44, 1.944, 10.349], [7.201, 3.25, 9.555], [4.502, 2.638, 5.93], [7.608, 0.792, 7.862], [0.862, 3.185, 7.858], [8.03, 2.126, 8.733], [7.214, 7.592, 11.153], [6.393, 5.343, 16.178], [0.742, 4.847, 10.295], [9.959, 5.845, 7.9], [2.048, 3.235, 6.758], [8.58, 8.454, 11.185], [10.395, 0.1, 8.295], [6.846, 7.134, 9.644], [1.39, 3.783, 9.285], [3.802, 5.15, 6.126], [4.301, 9.87, 9.974], [6.161, 8.652, 11.822], [8.996, 0.065, 7.433], [8.763, 0.538, 15.838], [7.465, 1.06, 14.973], [0.916, 9.347, 8.034], [10.195, 4.764, 12.957], [5.785, 2.582, 9.891], [0.822, 4.23, 13.99], [6.688, 1.162, 6.546], [1.804, 5.862, 10.983], [2.917, 7.122, 7.642], [7.264, 6.198, 11.99], [1.323, 7.739, 20.324], [1.311, 3.71, 20.974], [7.721, 9.882, 19.617], [6.8, 0.218, 25.616], [5.374, 1.753, 16.873], [2.151, 10.353, 18.906], [8.73, 5.994, 23.976], [9.75, 5.387, 20.713], [2.597, 7.841, 17.83], [9.994, 3.954, 23.235], [8.925, 2.798, 18.055], [6.099, 10.07, 20.809], [10.492, 1.879, 16.81], [3.774, 7.572, 22.259], [3.307, 0.972, 19.948], [5.03, 3.912, 19.423], [0.262, 2.282, 22.139], [5.328, 5.795, 24.486], [6.331, 6.021, 22.756], [5.61, 2.251, 22.668], [6.713, 8.339, 17.505], [3.641, 9.386, 24.444], [5.148, 6.66, 21.198], [10.358, 5.855, 22.615], [7.667, 7.573, 23.27], [4.838, 7.302, 16.066], [2.651, 5.904, 15.515], [4.845, 10.114, 19.227], [6.713, 4.796, 25.46], [2.073, 10.439, 13.748], [0.433, 7.495, 23.74], [5.56, 9.837, 24.426], [4.442, 8.663, 17.793], [6.568, 8.206, 21.482], [7.474, 2.661, 23.526], [9.178, 7.572, 21.872], [7.026, 0.695, 17.706], [3.661, 5.272, 20.706], [2.052, 2.458, 23.361], [10.134, 10.007, 20.923], [2.805, 0.529, 23.188], [6.126, 7.865, 24.596], [1.026, 2.688, 18.221], [2.54, 6.522, 19.328], [9.656, 0.384, 18.319], [6.446, 0.25, 22.809], [4.686, 4.081, 23.463], [4.41, 3.155, 15.89], [3.574, 6.526, 24.988], [2.872, 4.043, 22.311], [1.051, 5.544, 18.404], [0.562, 9.35, 19.382], [8.609, 9.252, 23.887], [9.953, 0.786, 23.331], [6.567, 1.667, 20.701], [8.965, 2.382, 25.565], [3.935, 5.053, 18.169], [1.901, 5.62, 22.953], [4.521, 1.272, 24.012], [10.407, 4.008, 19.284], [8.678, 8.447, 16.012], [8.243, 0.91, 24.447], [9.654, 8.28, 18.287], [10.233, 9.241, 22.737], [8.367, 4.037, 24.661], [9.488, 2.457, 20.561], [1.798, 1.028, 21.376], [4.175, 0.144, 21.641], [2.524, 7.653, 23.744], [1.519, 9.584, 23.492], [8.128, 1.484, 19.4], [4.346, 5.05, 16.268], [4.552, 7.484, 19.428], [7.075, 7.257, 15.831], [4.298, 9.015, 14.14], [7.433, 0.534, 13.413], [1.149, 2.03, 12.711], [3.406, 7.327, 14.385], [6.42, 3.364, 17.968], [8.644, 4.441, 13.307], [8.275, 6.85, 19.767], [3.876, 10.458, 16.668], [6.336, 5.314, 20.078], [8.06, 4.151, 16.697], [7.132, 2.555, 15.575], [10.291, 10.215, 12.355], [8.883, 5.215, 18.137], [4.704, 0.432, 12.288], [4.265, 2.825, 21.15], [2.306, 10.26, 15.574], [0.789, 10.443, 16.525], [5.873, 9.787, 13.331], [1.697, 2.056, 15.309], [8.332, 9.712, 17.427], [2.027, 8.385, 15.404], [4.219, 2.168, 18.564], [9.612, 3.5, 15.862], [0.27, 6.769, 16.499]]}, "structure_after_r2SCAN": {"cell_angstrom": [10.5, 10.5, 31.0], "elements": "Si O O Si Si Si Si O O Si Si O Si O O O O O O Si O O Si O O O O Si O Si O Si O O O O O O Si O O O Si O Si O Si Si O Si O Si Si O O Si O O O O O O O Si O Si O O O O O O O O O O Hf O O O O O O Hf Hf O Hf Hf Hf Hf O Hf O O Hf Hf Hf O O O O O O Hf Hf O O O O O O O Hf O O Hf O O O O O Hf O Hf O O O O O O O Hf O Hf O Hf Hf O O O Hf O Hf Hf O Ta O O O Ta O O Pm O O Ta O O O O O Ta O Ta O Ta O O O Pm", "tags": "11100111110010101000110110011010100010101011100001110010100110110111010111121121121111111211121121112122112111212211122121112212122112112111221111111111111111111111111111", "positions_angstrom": [[1.224, 0.379, 12.488], [3.292, 3.363, 13.391], [4.168, 4.332, 11.042], [3.596, 3.694, 6.774], [5.059, 10.08, 8.594], [7.391, 4.568, 12.28], [1.808, 2.86, 13.914], [2.17, -0.027, 11.25], [8.662, 5.885, 15.844], [1.158, 7.006, 11.927], [6.963, 6.134, 8.362], [6.933, 4.547, 8.652], [9.925, 9.27, 11.046], [4.485, 0.013, 5.384], [5.988, 3.984, 12.872], [4.47, 0.942, 7.898], [2.296, 7.52, 12.92], [0.477, 1.61, 8.041], [4.698, 9.013, 7.446], [1.615, 8.083, 7.233], [6.04, 0.226, 15.332], [10.188, 5.782, 9.497], [4.222, 6.594, 6.727], [10.466, 4.078, 11.49], [7.821, 3.742, 10.952], [10.227, 4.294, 7.383], [6.672, 10.283, 8.761], [4.394, 4.35, 12.675], [6.742, 8.074, 14.306], [5.058, 1.201, 6.381], [10.462, 6.328, 12.838], [3.952, 9.093, 5.983], [9.928, 10.329, 9.826], [4.401, 7.62, 5.446], [2.312, 8.982, 6.024], [0.42, 6.954, 7.161], [4.287, 5.779, 13.491], [8.428, 6.353, 7.659], [4.289, 3.199, 9.845], [5.656, 6.439, 7.47], [0.604, 8.159, 10.961], [4.059, 3.789, 8.322], [3.696, 0.444, 11.014], [3.451, 1.915, 10.363], [7.195, 3.248, 9.554], [4.502, 2.638, 5.93], [7.608, 0.792, 7.862], [0.862, 3.185, 7.858], [8.03, 2.126, 8.733], [7.21, 7.558, 11.164], [6.424, 5.251, 16.117], [0.733, 4.832, 10.303], [9.959, 5.845, 7.9], [2.048, 3.235, 6.758], [8.571, 8.425, 11.166], [10.395, 0.1, 8.295], [6.834, 7.113, 9.652], [1.39, 3.783, 9.285], [3.802, 5.15, 6.126], [4.311, 9.86, 9.974], [6.146, 8.59, 11.848], [8.996, 0.065, 7.433], [8.775, 0.431, 15.863], [7.489, 0.97, 14.99], [0.916, 9.347, 8.034], [10.192, 4.711, 12.96], [5.78, 2.577, 9.88], [0.813, 4.158, 13.99], [6.688, 1.162, 6.546], [1.797, 5.839, 10.99], [2.917, 7.122, 7.642], [7.276, 6.164, 11.995], [1.388, 7.611, 20.423], [1.41, 3.555, 20.991], [7.799, 9.698, 19.59], [6.908, 0.04, 25.632], [5.425, 1.664, 16.901], [2.221, 10.232, 18.946], [8.838, 5.816, 23.992], [9.799, 5.222, 20.755], [2.557, 7.73, 17.91], [10.102, 3.776, 23.251], [8.941, 2.673, 18.108], [6.188, 9.909, 20.822], [10.512, 1.77, 16.825], [3.867, 7.424, 22.258], [3.407, 0.836, 19.97], [5.088, 3.827, 19.423], [0.373, 2.109, 22.172], [5.436, 5.616, 24.502], [6.411, 5.863, 22.754], [5.715, 2.082, 22.686], [6.725, 8.231, 17.514], [3.749, 9.208, 24.46], [5.25, 6.532, 21.195], [10.463, 5.681, 22.643], [7.775, 7.394, 23.286], [4.831, 7.208, 16.111], [2.649, 5.824, 15.582], [4.92, 9.985, 19.246], [6.821, 4.618, 25.476], [2.037, 10.321, 13.747], [0.541, 7.317, 23.756], [5.668, 9.659, 24.442], [4.423, 8.551, 17.824], [6.697, 8.031, 21.443], [7.582, 2.483, 23.542], [9.276, 7.405, 21.887], [7.085, 0.606, 17.749], [3.772, 5.12, 20.724], [2.16, 2.279, 23.377], [10.2, 9.88, 20.928], [2.913, 0.351, 23.205], [6.234, 7.687, 24.612], [1.058, 2.58, 18.214], [2.589, 6.394, 19.391], [9.733, 0.23, 18.33], [6.554, 0.072, 22.825], [4.794, 3.903, 23.479], [4.42, 3.04, 15.915], [3.682, 6.348, 25.004], [2.981, 3.869, 22.334], [1.09, 5.43, 18.466], [0.645, 9.195, 19.406], [8.717, 9.074, 23.903], [10.061, 0.608, 23.347], [6.698, 1.476, 20.735], [9.073, 2.203, 25.582], [3.968, 4.951, 18.17], [2.009, 5.442, 22.97], [4.629, 1.094, 24.028], [10.45, 3.868, 19.326], [8.701, 8.349, 16.045], [8.351, 0.732, 24.463], [9.735, 8.096, 18.324], [10.343, 9.073, 22.745], [8.475, 3.859, 24.677], [9.595, 2.306, 20.599], [1.904, 0.856, 21.408], [4.295, -0.004, 21.658], [2.632, 7.475, 23.76], [1.627, 9.406, 23.508], [8.271, 1.293, 19.466], [4.367, 4.94, 16.268], [4.571, 7.371, 19.447], [7.093, 7.167, 15.854], [4.29, 8.951, 14.194], [7.436, 0.444, 13.43], [1.161, 1.966, 12.713], [3.38, 7.26, 14.451], [6.438, 3.329, 17.925], [8.641, 4.393, 13.316], [8.388, 6.699, 19.819], [3.892, 10.348, 16.702], [6.431, 5.243, 20.028], [8.096, 4.067, 16.728], [7.168, 2.467, 15.586], [10.274, 10.184, 12.349], [8.94, 5.101, 18.202], [4.684, 0.376, 12.322], [4.382, 2.673, 21.162], [2.333, 10.197, 15.575], [0.829, 10.361, 16.54], [5.864, 9.721, 13.364], [1.716, 1.971, 15.297], [8.357, 9.594, 17.456], [2.019, 8.304, 15.467], [4.299, 2.063, 18.6], [9.632, 3.391, 15.894], [0.315, 6.648, 16.658]]}, "notes_on_the_results": {"known_limit": "Where our DFT code holds a lanthanide's 4f shell in the core, it uses pslibrary's PAW files with an added f projector. That projector was set by agreement with VASP, so a repeat in VASP isn't wholly independent. "}, "run_times": ["melt and quench of 2 cells with the learned potential PET-MAD, 64 runs (170 atoms): 2,063 to 6,745 s each on 4 vCPUs (AMD EPYC, Intel Xeon).", "r²SCAN relaxation in our DFT code, 128 runs (170 atoms): 132 to 729 s each on 16 vCPUs (AMD EPYC, Intel Xeon).", "HSE06 single point in our DFT code, 4 runs (170 atoms): 686 to 1,830 s each on 16 vCPUs (AMD EPYC, Intel Xeon)."]}